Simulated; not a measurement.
{"formula": "Y3Au3Bi4", "space_group": "I-43d", "property": "point defect", "of": {"defect": "interstitial H"}, "method": {"name": "r²SCAN+rVV10 supercell at one k-point, searched from several starting structures in PBEsol, corrected for its size, and set against HSE06's band edges", "program": "VASP 6.6.1, with our DFT code for the band edges and the permittivity, and pydefect 0.10.1 for the correction"}, "notes": ["Charges from +1 to −1 were calculated, in a supercell of 60 atoms whose images lie 10.1 Å apart. There, at one mean-value k-point, away from Γ, VASP relaxed eleven defect structures with PBEsol, and then, with r²SCAN+rVV10, the best at each charge that the defect held. A relaxation stops, often at its first step in the second functional, once it is predicted to gain under 4 meV more in the first or 8 meV in the second, and that gain is counted. One that runs out of steps may have up to 50 meV left. The size correction (after Kumagai and Oba) uses a static permittivity of 38.", "H₂ is taken as no richer than at 1000 K and 1 bar, and all else is at 0 K.", "The remaining notes are on the crystal's structure and ground state.", "Without spin–orbit coupling, the gap in r²SCAN+rVV10 of a compound of Pb, Bi or Po can be far wider than the real one, as it is in PbTe and Bi₂Te₃.", "With spin–orbit coupling a gap in r²SCAN+rVV10 is usually too narrow, so it needn't be nearer the real one than the gap without."], "caution": "The crystal's structure or ground state is in some doubt; see the notes after the results.", "values": {"host_band_gap_eV": 0.74, "stable_charges": [1, 0, -1], "transition_levels": [{"charges": "+1/0", "above_valence_band_eV": 0.65, "below_conduction_band_eV": 0.09}, {"charges": "0/-1", "above_valence_band_eV": 0.66, "below_conduction_band_eV": 0.08}], "formation_energy_with_fermi_level_at_valence_band_top_eV": {"+1": 1.13, "0": 1.78, "-1": 2.44}, "formation_energy_with_fermi_level_in_mid_gap_eV": 1.5, "growth_for_these_energies": {"favours_the_defect": "most", "chemical_potentials_from_elements_at_0_K_eV": {"H": -0.71}, "in_equilibrium_with": ["H₂ gas at 1000 K and 1 bar"]}, "unpaired_electrons": {"+1": 0, "0": 1, "-1": 0}}, "structure": {"cell": {"a": 10.061}, "sites": [["Y", "12a", 0.375, 0, 0.25], ["Au", "12b", 0.875, 0, 0.25], ["Bi", "16c", 0.0904, 0.0904, 0.0904]], "relaxed_in": "r²SCAN+rVV10", "starting_structure": "a calculated one from the Alexandria database"}, "ground_state": {"method": "r²SCAN+rVV10", "program": "our DFT code", "energy_above_hull_meV_per_atom": 0, "magnetic_order": "none"}, "notes_on_the_results": {"notes": ["Aligned by the mean electrostatic potential, HSE06's valence-band top lies 0.11 eV below r²SCAN+rVV10's, and its conduction-band bottom 0.07 eV above r²SCAN+rVV10's, whose gap is 0.57 eV with the supercell's settings. These values leave out spin–orbit coupling, which narrows the ground state's gap by 0.18 eV. Unless it is said below, a deep level stays put while those edges move, so its depth changes by that edge's shift.", "At a charge of +1, it has 1 Au at 1.79 Å and 2 Y at 2.40 to 2.43 Å. At a charge of 0, with one unpaired electron and 37% of the atoms' spin on two Bi and one Y, it has 1 Au at 1.82 Å and 2 Y at 2.30 to 2.38 Å. At a charge of −1, it has 1 Au at 1.94 Å and 2 Y at 2.21 to 2.25 Å.", "The level (0/−1) lies so near the conduction-band bottom that the charge −1 may not be stable. The charge 0 is stable by only 0.01 eV, which is within this method's error, so it may not be stable at all. Only its likeliest places were calculated, so a lower one may have been missed. Only the nearest neighbours are listed, so longer bonds may be left out.", "The remaining notes are on the crystal's structure and ground state.", "The ground state's band edges weren't searched for again with spin–orbit coupling, so its gap with that may be too wide."], "on_the_method": {"known_error": "This sort of defect wasn't checked systematically, but donors' levels deeper than 0.1 eV were 0.4 eV from measured ones on average, and anion vacancies' 0.6 eV; formation energies were 0.5 eV off for Schottky and Frenkel pairs, nearly all in halides, and a like calculation of neutral oxygen vacancies was 0.8 eV off."}}, "run_times": {"this_property": ["Our DFT code, r²SCAN single point, 2 runs (20 atoms): 17 s (3×3×3 k-mesh) and 31 s (5×5×5 k-mesh) on 4 vCPUs (AMD EPYC).", "Our DFT code, r²SCAN single point with band energies, 3 runs (20 atoms, 4×4×4 k-mesh): from 13 s (bands at 20 k-points) to 18 s (bands at 19 k-points) on 16 vCPUs (AMD EPYC), summing to 47 s.", "Our DFT code, r²SCAN single point with band energies (20 atoms, 32 k-points, bands at 4 k-points): 23 s on 4 vCPUs (AMD EPYC).", "Our DFT code, HSE06 single point with band energies (20 atoms, 3×3×3 k-mesh, bands at 3 k-points): 2.8 min on 16 vCPUs (AMD EPYC).", "Our DFT code, r²SCAN DFPT Γ-point phonons, permittivity and Born charges with their ground state (20 atoms, 5×5×5 k-mesh, further k-points of its own for the field's response): 4.3 min on 16 vCPUs (AMD EPYC).", "pydefect, finite-size charge corrections, 11 runs: 2 to 3 s each on 4 vCPUs (AMD EPYC), summing to 25 s.", "Its runs, timed or not, include those on the perfect crystal, and any on an element, but not those behind its hull of competing phases."]}}